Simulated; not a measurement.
{"formula": "YMg3Co", "space_group": "P2_1/m", "property": "altermagnetism and spin splitting", "method": {"name": "r²SCAN", "program": "dft", "known_error": "Its classing of a given order agreed with a second analysis for all 137 antiferromagnets in our tests, so it is as sure as the calculated order and structure."}, "notes": ["The remaining notes are on the crystal's structure and ground state.", "r²SCAN puts the magnetic metals Cr, Fe and Co too low in energy beside many of their compounds, so one that has been made can seem unstable, most of all where that element is among its competing phases.", "r²SCAN can give a metal moments that are too large, or that the real one lacks, and can choose the wrong order."], "values": {"is_altermagnet": false, "largest_spin_moment_within_a_sphere_μB": 1.27}, "structure": {"cell": {"a": 5.232, "b": 5.844, "c": 7.256, "beta": 105.1}, "sites": [["Y", "2e", 0.1126, 0.25, 0.4104], ["Mg", "2e", 1.0051, 0.25, 0.8931], ["Mg", "4f", 0.4778, 0.5028, 0.7889], ["Co", "2e", 0.6663, 0.25, 0.5399]], "relaxed_in": "r²SCAN", "starting_structure": "a calculated one from the Alexandria database"}, "ground_state": {"method": "r²SCAN", "program": "dft", "energy_above_hull_meV_per_atom": 111, "magnetic_order": "antiferromagnetic"}, "notes_on_the_results": {"notes": ["In the calculated order, spins are opposed in all of the Co–Co pairs at 3.37 Å and in all at 4.70 Å. The real crystal's pattern can be another.", "It isn't an altermagnet, since a translation takes one spin's atoms to the other's, which makes the two spins' bands the same at every k-point. None of the orders that were searched is one."]}}